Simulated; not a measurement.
{"formula": "La4AsSeS2", "space_group": "P2/m", "property": "plasma frequency and Fermi velocity", "method": {"name": "r²SCAN+rVV10", "program": "The DFT code and BoltzTraP2 26.3.1", "known_error": "In our tests on 28 metals, its plasma frequencies missed the measured ones by 13% in the median and were mostly too high, most of all in the magnets Fe and FeSn, at 1.7 and 2.6 times the measured."}, "notes": ["BoltzTraP2 interpolated the bands from 5590 irreducible k-points. The sums over the Fermi surface are at 300 K, without spin–orbit coupling. The plasma frequency is Drude's, unscreened. All electrons are taken to have one mean free path λ, which isn't calculated. Correlations that make electrons heavier are left out."], "values": {"plasma_frequency_eV": 3.85, "rms_fermi_velocity_1e5_m_per_s": 5.92, "resistivity_times_mean_free_path_1e-16_ohm_m2": 20.5, "lowest_plasma_frequency_eV": 3.62, "highest_plasma_frequency_eV": 3.97, "resistivity_times_mean_free_path_along_best_axis_1e-16_ohm_m2": 19.5, "resistivity_times_mean_free_path_along_worst_axis_1e-16_ohm_m2": 22.6}, "structure": {"cell": {"a": 7.333, "b": 4.244, "c": 7.353, "beta": 109.44}, "sites": [["La", "2m", 0.2618, 0, 0.7589], ["La", "2n", 0.2577, 0.5, 0.248], ["As", "1a", 0, 0, 0], ["Se", "1f", 0, 0.5, 0.5], ["S", "1e", 0.5, 0.5, 0], ["S", "1g", 0.5, 0, 0.5]], "relaxed_in": "r²SCAN+rVV10", "starting_structure": "a calculated one from the Alexandria database"}, "ground_state": {"method": "r²SCAN+rVV10", "program": "dft", "energy_above_hull_meV_per_atom": 10, "magnetic_order": "none"}, "notes_on_the_results": {"notes": ["The plasma frequency is 3.97 eV at 3° from [10−1], 3.95 along b and 3.62 at 3° from [101], with a root mean square of 3.85. On their own k-mesh, these sums have 0.44 states per eV and atom at the Fermi level.", "The resistivity times λ is 19.5 × 10⁻¹⁶ Ω m² at 3° from [10−1], 19.7 along b and 22.6 at 3° from [101], with a harmonic mean of 20.5."]}, "run_times": {"this_property": ["r²SCAN+rVV10 single point with band energies, 11 runs (8 atoms, 224 k-points): from 13 s (bands at 100 k-points) to 53 s (bands at 1,864 k-points) on 16 vCPUs (AMD EPYC), summing to 5.1 min.", "BoltzTraP2, band interpolation and Boltzmann transport, 4 runs (8 atoms, 4 bands): from 3 s (100 irreducible k-points) to 26 s (2,006 irreducible k-points) on 4 vCPUs (AMD EPYC), summing to 38 s.", "BoltzTraP2, band interpolation and Boltzmann transport (8 atoms, 4 bands, 5,590 irreducible k-points): 62 s on 32 vCPUs (AMD EPYC).", "Together these used 2.0 vCPU-hours."]}}